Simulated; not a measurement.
{"formula": "TlSbBr6", "space_group": "C2/c", "property": "Mössbauer parameters", "of": {"nucleus": "121Sb"}, "method": {"name": "r²SCAN+rVV10", "program": "dft", "known_error": "In our tests its isomer shifts missed 16 measured ones by 0.5 mm/s on average, and its quadrupole couplings missed 83 measured ones of various elements, three of them Sb's, by 10% in the median."}, "notes": ["The parameters are for atoms at rest. Velocities are for the γ ray of 37.13 keV. The coupling is eQVzz, for the ground level's tabulated quadrupole moment Q of −543 mb (Stone, IAEA, INDC(NDS)-0833, 2021).", "The isomer shift is against InSb, from the density at the nucleus by a straight line that is fitted to the measured shifts of 16 sites. In our tests that line put InSb itself at +0.47 mm/s, and not at zero. How well it ranks similar crystals hasn't been tested.", "Spin–orbit coupling is left out, which can move the gradients at and beside Tl and Sb. In our tests it moved some heavy elements' by next to nothing, and Bi's in Bi₂Se₃ by over half.", "The remaining notes are on the crystal's structure and ground state.", "Without spin–orbit coupling, the gap in r²SCAN+rVV10 of a halide of Tl or Pb is typically about 10% too narrow."], "structure": {"cell": {"a": 10.174, "b": 9.542, "c": 11.016, "beta": 91.1}, "sites": [["Tl", "4e", 0, 0.5306, 0.25], ["Sb", "4c", 0.25, 0.25, 0], ["Br", "8f", 0.0095, 0.191, 0.9454], ["Br", "8f", 0.195, 0.4851, 0.5025], ["Br", "8f", 0.1988, 0.2286, 0.2284]], "relaxed_in": "r²SCAN+rVV10", "starting_structure": "a guess, made by putting other elements into another crystal's structure, and relaxing or resizing it with learned potentials"}, "values": {"sites": {"Sb": {"isomer_shift_mm_per_s": 2.55, "quadrupole_coupling_mm_per_s": 0.91, "Vzz_1e21_V_per_m2": -2.08, "asymmetry": 0.67, "Vzz_axis": "towards a neighbouring Br"}}}, "ground_state": {"method": "r²SCAN+rVV10", "program": "dft", "energy_above_hull_meV_per_atom": 8, "magnetic_order": "none"}, "notes_on_the_results": {"notes": ["By Löwdin's projections, Sb's valence shell holds 1.41 s and 2.36 p electrons, of which the p orbital along the axis of Vzz holds 0.79 electrons, and the two across it 0.78 each on average. These counts move charge from anions to cations, so they compare only between sites with like neighbours, and to about 0.03 electron. In our tests an imbalance of under 0.2 electron followed the gradient poorly. In a few test crystals an s electron was worth about −19 mm/s of shift, and a p electron +1."]}, "run_times": {"this_property": ["r²SCAN+rVV10 single point with electric field gradients (16 atoms, 72 k-points): 16 s on 16 vCPUs (Intel Xeon).", "r²SCAN+rVV10 single point (16 atoms, 72 k-points): 14 s on 16 vCPUs (Intel Xeon).", "Together these used 8.0 vCPU-minutes."]}}